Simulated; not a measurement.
{"formula": "TiAl", "space_group": "I4_1/amd", "property": "orbital make-up of the electronic states", "method": {"name": "r²SCAN, with Löwdin's projections of the states", "program": "our DFT code", "known_error": "In our tests on 61 crystals, our DFT code and VASP agreed within 0.05 eV on a centre and 1 point on a share nine times in ten, but another choice of orbitals often changes a share by 10 to 60% of itself, and typically moves a centre by 0.1 eV, or by 0.3 for an early metal's d and 0.7 for a metal's p."}, "notes": ["Our DFT code projects the states on free atoms' orbitals, made orthogonal by Löwdin's method, and our own script averages over energy, so counts and shares are approximate.", "A shell's centre is the mean energy of the middle 80% of its filled states, over all its element's atoms, and its marks are the means around their 10% and 90% points. Its count includes its share of the bonds, so a formally empty shell has one too.", "Energies are from the Fermi level, and states are counted down to −17 eV. A shell may have gaps between its marks, so its centre is a mean and needn't be a level. Weight in a distant band can pull a mark far out, and the centre too.", "Densities of states are of both spins, and are converged to about 5%, except beside narrow peaks and in dips. Those at the Fermi level are averaged over about 0.1 eV, so beside a steep edge they take in its tail.", "The rest of the states lies in shells that aren't named, such as most elements' outer s, or in no orbital, as between the atoms. Most metals' empty p shells aren't projected on, so their neighbours' counts and shares take in part of that weight."], "caution": "The crystal's structure or ground state is in some doubt; see the notes after the results.", "structure": {"origin_choice": 2, "cell": {"a": 3.842, "c": 8.79}, "sites": [["Ti", "4a", 0, 0.75, 0.125], ["Al", "4b", 0, 0.25, 0.375]], "relaxed_in": "r²SCAN", "starting_structure": "a calculated one from the Alexandria database"}, "values": {"filled_shells": {"Ti 3d": {"electrons_per_atom": 3.0, "centre_eV": -1.23, "lower_mark_eV": -3.8, "upper_mark_eV": -0.3}, "Al 3p": {"electrons_per_atom": 2.4, "centre_eV": -2.67, "lower_mark_eV": -6.1, "upper_mark_eV": -0.6}}, "states_at_the_fermi_level_per_eV_per_atom": 0.42, "mean_states_per_eV_per_atom_in_ranges_from_the_fermi_level": {"−1.5 to 0 eV": 1.03, "−0.3 to 0 eV": 0.73, "0 to 0.3 eV": 0.38, "0 to 1.5 eV": 0.69}, "shares_at_the_fermi_level_percent": {"Ti 3d": 78, "Al 3p": 17, "the rest": 5}, "states_at_the_fermi_level_per_eV_per_atom_of_its_element": {"Ti 3d": 0.65, "Al 3p": 0.14}}, "ground_state": {"method": "r²SCAN", "program": "our DFT code", "energy_above_hull_meV_per_atom": 43, "magnetic_order": "none"}, "notes_on_the_results": {"notes": ["Within 1.5 eV of the Fermi level the density of states, per eV and atom and averaged over about 0.1 eV, is highest (1.33) at −0.65 eV. It stays above half of that from −1.53 to −0.12 eV, which reaches beyond those 1.5 eV. Within 1.5 eV of the Fermi level it is lowest (0.38) at +0.10 eV.", "The remaining notes are on the crystal's structure and ground state.", "The crystal lies 43 meV per atom above another structure of this formula, one from the Materials Project in space group P4/mmm."]}, "run_times": {"this_property": ["Our DFT code, r²SCAN single point with density of states (4 atoms, 10×10×10 k-mesh, 19×19×19 k-mesh for the density of states): 23 s on 4 vCPUs (AMD EPYC)."]}}